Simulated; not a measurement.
{"formula": "Ag2CdGeTe2Se2", "space_group": "C2", "property": "point defect", "of": {"defect": "Ce on Cd's site"}, "method": {"name": "r²SCAN+rVV10 supercell at one k-point, searched from several starting structures in PBEsol, corrected for its size, and set against HSE06's band edges", "program": "VASP 6.6.1, with our DFT code for the band edges and the permittivity, and pydefect 0.10.1 for the correction", "known_error": "Levels of a 4f shell weren't checked against measurement, but in r²SCAN Eu's lay 1.1 and 2.9 eV nearer the valence band, in two crystals, than an empirical model of spectra puts them; formation energies were 0.5 eV off for Schottky and Frenkel pairs, nearly all in halides, and a like calculation of neutral oxygen vacancies was 0.8 eV off."}, "notes": ["Only the nearest neighbours are listed, so longer bonds may be left out.", "The remaining notes are on the crystal's structure and ground state.", "The ground state's two gaps alone don't show whether spin–orbit coupling has inverted the bands.", "r²SCAN+rVV10 puts Cu's and Ag's filled d levels too high, so such a compound's gap is typically 0.6 to 1.1 eV too narrow, and can close.", "With spin–orbit coupling a gap in r²SCAN+rVV10 is usually too narrow, unless the bands are inverted, so it needn't be nearer the real one than the gap without."], "caution": "Some of these results are doubtful; see the notes after them.", "values": {"stable_charges": null, "transition_levels": null, "formation_energy_with_fermi_level_at_valence_band_top_eV": null, "formation_energy_with_fermi_level_in_mid_gap_eV": null}, "structure": {"cell": {"a": 13.625, "b": 6.096, "c": 6.067, "beta": 115.02}, "sites": [["Ag", "4c", 0.2481, 0, 0.2837], ["Cd", "2a", 0, 0.5347, 0], ["Ge", "2b", 0, 0.0522, 0.5], ["Te", "4c", 0.1307, 0.7986, 0.8459], ["Se", "4c", 0.114, 0.2608, 0.3693]], "relaxed_in": "r²SCAN+rVV10", "starting_structure": "a calculated one from the Open Quantum Materials Database"}, "ground_state": {"method": "r²SCAN+rVV10", "program": "our DFT code", "energy_above_hull_meV_per_atom": 34, "magnetic_order": "none"}, "notes_on_the_results": {"notes": ["Charges from +2 to −4 were calculated, in a supercell of 48 atoms whose images lie 11.5 Å apart. There, at one mean-value k-point, away from Γ, VASP relaxed 31 defect structures with PBEsol, and then, with r²SCAN+rVV10, the best at each charge that the defect held. A relaxation stops, often at its first step in the second functional, once it is predicted to gain under 4 meV more in the first or 8 meV in the second, and that gain is counted. One that runs out of steps may have up to 50 meV left. The size correction (after Kumagai and Oba) uses a static permittivity of 11.1 to 12.1 by axis, from our DFT code's perturbation theory with r²SCAN. That functional gives this crystal a direct gap of only 0.35 eV, so the permittivity is a rough one, from a coarse k-mesh that avoids the points of high symmetry.", "The band edges are HSE06's, by our DFT code, 0.8 eV apart. Aligned by the mean electrostatic potential, HSE06's valence-band top lies 0.31 eV below r²SCAN+rVV10's, and its conduction-band bottom 0.18 eV above r²SCAN+rVV10's, whose gap is 0.31 eV with the supercell's settings. These values leave out spin–orbit coupling, which narrows the ground state's gap by 0.11 eV. Unless it is said below, a deep level stays put while those edges move, so its depth changes by that edge's shift.", "The defect's levels aren't settled, since at a charge of +2, +1 and 0 a run didn't finish or didn't settle, and at a charge of −1 and −2 the whole cell rearranged. Started from the same rearrangement, the perfect supercell gains nothing that matters in PBEsol, so the rearrangement is the defect's own, and reaches too far for this cell.", "The study goes on without counting those runs of the defect, so none of the numbers below is settled. That leaves no calculated state at a charge of −1 and −2, though one there may be stable. It may lie far lower, so any formation energy below may be far too high, and any charge beyond those that were calculated is a guess. As the Fermi level rises through the gap, the defect's charge goes from +1 to 0. (+1/0) isn't settled: at a charge of 0, a state that holds its electron may be missing. It isn't known whether the defect can turn negative.", "At a charge of +1, with one unpaired electron and 95% of the atoms' spin on one Ce, it has 3 Se at 2.88 to 3.36 Å, 3 Te at 3.10 to 3.54 Å, 2 Ag at 3.41 to 3.46 Å and 1 Ge at 3.46 Å, where Cd had 2 Se at 2.70 Å and 2 Te at 2.84 Å (of which 1 Te is now 3.82 Å away), and lies 1.7 Å off the site.", "Formation energy, not settled: 1.32 eV with the Fermi level in mid-gap (0.92 eV at the valence-band top and 1.71 eV or less at the conduction-band bottom), under the conditions of growth that favour the defect most, with chemical potentials, counted from the elements at 0 K, of −5.04 eV for Ce and −1.10 eV for Cd, in equilibrium with elemental Te, solid Cd₂GeSe₄ (structure by analogy), solid GeSe₂ from the Materials Project and solid CeTe₂Se (structure by analogy). These energies put the crystal 34 meV per atom above its competing phases of other formulas, so it is taken as level with them, which narrows the chemical potentials' range or fixes them.", "At a charge of +2, +1, 0, −2, −3 and −4 at least one starting structure didn't settle, or rearranged the whole cell, and is left out. Where Ce has a partly filled d or f shell, its levels are less sure, since r²SCAN misplaces such a shell. Spin–orbit coupling is left out, though it is strong in the f shell of Ce.", "These further numbers aren't settled. States at a charge of −1 and −2 aren't counted, since the whole cell rearranged. If they are counted, then by r²SCAN+rVV10's own states, at +2, +1, 0, −1 and −2, (+1/0) lies 0.36 eV inside the conduction band, the uncounted state at a charge of −1 misses being stable by 0.23 eV and the uncounted state at a charge of −2 misses being stable by 1.07 eV. A carrier in a wide orbital is counted from its band edge there, and moves with it from r²SCAN to HSE06. The energy of so spread an electron depends on the cell. At its one k-point, the perfect crystal's lowest empty level lies 0.73 eV above the conduction-band bottom."]}, "run_times": {"this_property": ["Our DFT code, r²SCAN single point, 2 runs (8 atoms): 8 s (48 k-points) and 28 s (180 k-points) on 4 vCPUs (Intel Xeon 6975P-C).", "Our DFT code, r²SCAN single point with band energies, 2 runs (8 atoms, 96 k-points): 15 s (bands at 5 k-points) and 68 s (bands at 185 k-points) on 4 vCPUs (Intel Xeon 6975P-C).", "Our DFT code, HSE06 single point with band energies (8 atoms, 75 k-points, bands at 2 k-points): 2.5 min on 16 vCPUs (AMD EPYC).", "Our DFT code, HSE06 single point (8 atoms, 75 k-points): 2.0 min on 16 vCPUs (AMD EPYC).", "Our DFT code, r²SCAN single point with band energies (8 atoms, 75 k-points, bands at 4 k-points): 16 s on 4 vCPUs (AMD EPYC).", "Our DFT code, r²SCAN DFPT permittivity and Born charges with their ground state (8 atoms, 32 k-points): 2.2 min on 16 vCPUs (AMD EPYC).", "Our DFT code, r²SCAN DFPT Γ-point phonons with their ground state (8 atoms, 32 k-points): 26 s on 16 vCPUs (AMD EPYC).", "pydefect, finite-size charge corrections, 25 runs: 2 to 3 s each on 4 vCPUs, summing to 54 s.", "Its runs, timed or not, include those on the perfect crystal, and any on an element, but not those behind its hull of competing phases."]}}